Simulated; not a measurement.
{"formula": "Ba3S4I2", "space_group": "C2/c", "property": "point defect", "of": {"defect": "Te on I's site"}, "method": {"name": "r²SCAN+rVV10 supercell at one k-point, searched from several starting structures in PBEsol, corrected for its size, and set against HSE06's band edges", "program": "VASP 6.6.1, with our DFT code for the band edges and the permittivity, and pydefect 0.10.1 for the correction", "known_error": "Twenty-four acceptors' levels were 0.26 eV from measured ones on average, and mostly too deep; formation energies were 0.5 eV off for Schottky and Frenkel pairs, nearly all in halides, and a like calculation of neutral oxygen vacancies was 0.8 eV off."}, "notes": ["Charges from +1 to −1 were calculated, in a supercell of 54 atoms whose images lie 10.1 Å apart. There, at one mean-value k-point, away from Γ, VASP relaxed ten defect structures with PBEsol, and then, with r²SCAN+rVV10, the best at each charge that the defect held. A relaxation stops, often at its first step in the second functional, once it is predicted to gain under 4 meV more in the first or 8 meV in the second, and that gain is counted. One that runs out of steps may have up to 50 meV left. The size correction (after Kumagai and Oba) uses a static permittivity of 8.4 to 9.7 by axis.", "The remaining notes are on the crystal's structure and ground state.", "The gap in r²SCAN+rVV10 is typically 20 to 30% too narrow, by our tests."], "caution": "Some of these results are doubtful; see the notes after them.", "values": {"host_band_gap_eV": 3.25, "stable_charges": [1, 0, -1], "transition_levels": [{"charges": "+1/0", "above_valence_band_eV": 0.8, "below_conduction_band_eV": 2.45}, {"charges": "0/-1", "above_valence_band_eV": 0.82, "below_conduction_band_eV": 2.43}], "formation_energy_with_fermi_level_at_valence_band_top_eV": {"+1": 0.52, "0": 1.32, "-1": 2.14}, "formation_energy_with_fermi_level_in_mid_gap_eV": 0.52, "growth_for_these_energies": {"chemical_potentials_from_elements_at_0_K_eV": {"Te": -0.16, "I": -0.9}, "in_equilibrium_with": ["solid BaS from the Materials Project", "solid BaS₃ from the Materials Project", "solid BaTeS₃ from the Materials Project"]}, "unpaired_electrons": {"+1": 0, "0": 1, "-1": 0}, "capture_of_a_carrier": {"charge_before": 0, "captures": "electron", "zero_phonon_line_eV": 2.43, "relaxation_energy_eV": 0.8, "mean_phonon_energy_meV": 16, "huang_rhys_factor": 49.3, "classical_barrier_to_nonradiative_capture_eV": 0.82, "emission_peak_if_radiative_eV": 1.63, "emission_width_at_300_K_eV": 0.49}}, "structure": {"cell": {"a": 14.568, "b": 10.126, "c": 8.216, "beta": 101.91}, "sites": [["Ba", "4e", 0, 0.1776, 0.25], ["Ba", "8f", 0.1725, 0.4114, 0.7408], ["S", "8f", 0.0335, 0.4078, 0.9959], ["S", "8f", 0.2014, 0.2901, 0.4001], ["I", "8f", 0.1328, 0.0983, 0.9239]], "relaxed_in": "r²SCAN+rVV10", "starting_structure": "a calculated one from the Open Quantum Materials Database"}, "ground_state": {"method": "r²SCAN+rVV10", "program": "our DFT code", "energy_above_hull_meV_per_atom": 0, "magnetic_order": "none"}, "notes_on_the_results": {"notes": ["Aligned by the mean electrostatic potential, HSE06's valence-band top lies 0.44 eV below r²SCAN+rVV10's, and its conduction-band bottom 0.33 eV above r²SCAN+rVV10's, whose gap is 2.48 eV with the supercell's settings. These values leave out spin–orbit coupling, which hardly changes the ground state's gap. Unless it is said below, a deep level stays put while those edges move, so its depth changes by that edge's shift.", "At a charge of −1, it has 5 Ba at 3.42 to 3.77 Å and 5 S at 3.48 to 4.33 Å, where I had 5 Ba at 3.52 to 3.88 Å and 5 S at 3.55 to 4.30 Å. At a charge of 0, with one unpaired electron and 79% of the atoms' spin on one Te and one S, it has 4 S at 3.40 to 4.11 Å and 5 Ba at 3.48 to 4.00 Å, where I had 5 Ba at 3.52 to 3.88 Å and 5 S at 3.55 to 4.30 Å (of which 1 S is now 4.53 Å away), and lies 0.4 Å off the site. At a charge of +1, it has 3 S at 2.51 to 4.19 Å and 3 Ba at 3.42 to 3.72 Å, where I had 5 Ba at 3.52 to 3.88 Å and 5 S at 3.55 to 4.30 Å (of which 2 Ba are now 3.77 to 4.67 Å away and 2 S are now 3.86 to 4.82 Å away), and lies 0.9 Å off the site.", "By these energies the crystal can't form from I₂ at 1000 K and 1 bar (−1.06 eV for I), so the growth that needs the least of that gas is taken, whether or not it is the best.", "At a charge of 0 the defect can capture an electron from the conduction-band bottom, which frees 2.43 eV. The atoms then move, by 7.6 amu^½ Å in mass-weighted distance, and give 0.80 eV to phonons, so the emission peaks at 1.63 eV. Of that relaxation, 0.18 eV is the correction for the cell's size, mostly for the ions' polarisation beyond it. The motion and its forces are only those within the cell. By the forces that set off that motion, the phonons' mean energy is 16 meV, and so the Huang–Rhys factor is 49. That makes the band 0.27 eV wide at half its height in the cold, and 0.49 eV at 300 K. The two states' parabolas cross 0.82 eV up, which is the classical barrier to capture without light. Any error in HSE06's gap passes into these energies. Stiff modes rule the phonons' mean energy, so the Huang–Rhys factor is a lower bound. The electron is taken from its band's edge, though by this method it first traps itself in this crystal, by 1.12 eV, which would lower the zero-phonon line by as much. In our tests in GaN, this method's emission peaks were 0.15 to 0.9 eV too low.", "With the Fermi level less than 1.11 eV below the conduction-band bottom its energy is below zero, so it would form until it had pushed the Fermi level back.", "The charge 0 is stable by only 0.01 eV, which is within this method's error, so it may not be stable at all. Only the nearest neighbours are listed, so longer bonds may be left out. HSE06 often makes so wide a gap too narrow, by a few tenths of an eV or, in the widest, by over 2 eV, so levels may lie further from one edge or both than is given, and one just inside the true gap may be missed. The edges' error also passes into the formation energies of charged states, and of those with a shallow or localised carrier."]}, "run_times": {"this_property": ["Our DFT code, r²SCAN single point (18 atoms, 18 k-points): 14 s on 4 vCPUs (AMD EPYC).", "Our DFT code, r²SCAN single point (18 atoms, 72 k-points): 11 s on 16 vCPUs (AMD EPYC).", "Our DFT code, r²SCAN single point with band energies, 3 runs (18 atoms, 18 k-points): from 10 s (bands at 17 k-points) to 17 s (bands at 68 k-points) on 16 vCPUs (AMD EPYC), summing to 41 s.", "Our DFT code, HSE06 single point with band energies (18 atoms, 18 k-points, bands at 2 k-points): 2.5 min on 32 vCPUs (AMD EPYC).", "Our DFT code, r²SCAN single point with band energies (18 atoms, 36 k-points, bands at 4 k-points): 23 s on 4 vCPUs (AMD EPYC).", "Our DFT code, r²SCAN DFPT Γ-point phonons, permittivity and Born charges with their ground state (18 atoms, 30 k-points, further k-points of its own for the field's response): 71 s on 16 vCPUs (AMD EPYC).", "pydefect, finite-size charge corrections, 11 runs: 2 to 3 s each on 4 vCPUs (AMD EPYC), summing to 27 s.", "Its runs, timed or not, include those on the perfect crystal, and any on an element, but not those behind its hull of competing phases."]}}